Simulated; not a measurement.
{"formula": "Rb2KVI6", "space_group": "R-3", "property": "magnetocrystalline anisotropy and orbital moments", "method": {"name": "r²SCAN with spin–orbit coupling, in the projected form, by second variation", "program": "dft", "known_error": "Our tests hardly cover such a crystal, and so don't give its error. r²SCAN has no unique form for spins that can tilt. On 60 random magnets with small cells, in the DFT code but with older PAW data and coarser k-meshes, the spin–orbit part in its multicollinear form, which we trust less, differed from the projected form's by a median of 21%, and had the other sign for 6. In the projected form, second variation came within 10% of self-consistent runs for 56 of the 58 of those that had both."}, "notes": ["These values belong to the calculated collinear order, which may well not be the real one, and another order would have others.", "None of the insulators with first-row d³ or high-spin d⁵ ions that we set against measurement had a measured anisotropy over 0.3 meV per magnetic atom. Where the calculated one was larger, PBE and r²SCAN have differed by as much as a factor of two or three.", "The anisotropy is for 0 K, and includes the dipolar energy. We haven't tested the orbital moments against measurements.", "The remaining notes are on the crystal's structure and ground state.", "In our tests on five chlorides and bromides, the gap in r²SCAN with a U was up to 1.5 eV too narrow.", "With spin–orbit coupling a gap in r²SCAN+U+rVV10 is usually too narrow, so it needn't be nearer the real one than the gap without.", "r²SCAN+U+rVV10 can choose the wrong magnetic order, or give one to a crystal that really has none."], "caution": "Some of these results are doubtful; see the notes after them.", "values": {"anisotropy_constant_MJ_per_m3": -0.18, "anisotropy_energy_meV_per_magnetic_atom": -0.47, "easy_plane_at_right_angles_to": "c", "direction_is_clear_of_the_known_error": null, "spin_magnetisation_T": 0.06, "orbital_moments_μB": {"spins along c": {"V": 0.051, "I": 0.007}, "spins along a": {"V": -0.024, "I": 0.007}}}, "structure": {"cell": {"a": 8.726, "c": 19.224}, "sites": [["Rb", "6c", 0, 0, 0.2556], ["K", "3a", 0, 0, 0], ["V", "3b", 0, 0, 0.5], ["I", "18f", 0.0452, 0.4385, 0.2489]], "relaxed_in": "r²SCAN+U+rVV10 (U = 1 eV on V)", "starting_structure": "a calculated one from the Alexandria database"}, "ground_state": {"method": "r²SCAN+U+rVV10", "program": "dft", "energy_above_hull_meV_per_atom": 42, "magnetic_order": "ferromagnetic", "kind_of_order_is_decided_in_this_method": false}, "notes_on_the_results": {"notes": ["These values may be far off, even in sign, since it is an insulator whose V has 2 of one spin's d orbitals, and none of the other's, over 80% full.", "Spin–orbit coupling is added to the collinear state by second variation. In r²SCAN the spin moments within atomic spheres are V 1.95 μB. This calculation leaves out the U, so its moments and gap differ from the ground state's. Without spin–orbit coupling, and on a rough k-mesh, the gap is about 0.9 eV.", "The spins come out lying in the plane at right angles to c. Along c they cost 0.47 meV per magnetic atom more, so K = −0.176 MJ/m³.", "In meV per magnetic atom, the energy along a less that along c is made of −0.47 from spin–orbit coupling in second variation and +0.00 from the dipolar fields between the atoms (without a sample's shape). Half the change in each element's spin–orbit energy is Rb +0.00, K +0.00, V −0.31, I −0.16. That splits what two elements cause together equally between them, and would add up to the first part if second order were exact.", "Orbital moments are means over a site's atoms, projected on orthogonalised (Löwdin) atomic orbitals, in second variation, and positive where parallel to the atom's spin.", "The anisotropy field 2|K|/M would be 8.0 T, but no field, magnetic hardness or energy product is given as a value where μ₀M is under 0.2 T.", "The dipolar part is summed over the spin density of the run without spin–orbit coupling. It leaves out each atom's field on itself, taking an atom to be all the points that lie nearest to it.", "In its projected form, r²SCAN sees the spin density only along the direction that is being tested, so a tilt of the spins away from that direction has no exchange field.", "The finest k-mesh has 400 points, with a smearing of 0.05 eV. The directions are compared by their free energies at that smearing. The PAW data and the cutoff, of 429 eV, are the defaults of the DFT code.", "The remaining notes are on the crystal's structure and ground state.", "The magnetic order is undecided, since the lowest states are too close to rank with confidence. The spins lie 8.2 Å or more apart and hardly couple, so they would be paramagnetic at all but the lowest temperatures.", "The gap depends on the order: in r²SCAN+U+rVV10 and on the same k-points, another state, with opposed spins and no net moment, has a gap that is 0.05 eV wider."]}, "run_times": {"this_property": ["r²SCAN single point, 2 runs (10 atoms, spin-polarised): 14 s (3×3×3 k-mesh) and 17 s (50 k-points) on 4 vCPUs (Intel Xeon).", "NumPy and SciPy, dipolar sum over the spin density: 10 s on 4 vCPUs (Intel Xeon).", "r²SCAN single point with force-theorem magnetic anisotropy, continued from the converged state, 2 runs (10 atoms, 50 k-points, spin-polarised): 50 s and 2.0 min (400-point k-mesh for the non-self-consistent bands) on 4 vCPUs (Intel Xeon).", "Together these used 14 vCPU-minutes."]}}